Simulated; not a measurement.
{"formula": "Ag2SnGeS4", "space_group": "Ama2", "property": "Bader charges", "method": {"name": "r²SCAN, with Bader's analysis of the density", "program": "our DFT code", "known_error": "In our tests on over 100 crystals, our DFT code's and VASP's mean charges of an element differed by 0.01 e in the median, and by about 0.3 e at most, in perchlorates, where our DFT code's match a calculation with all the electrons."}, "notes": ["Sites are numbered by element in the order of the structure's list, and are given only where an element's atoms differ by 0.05 e or more.", "A Bader charge is not an oxidation state: in a salt it's usually smaller, and in an alloy it also counts how the atoms share the space.", "Our own script averages the atoms' charges, and gives any maximum of the density on a bond between two like atoms of a non-metal or metalloid to those atoms.", "The values leave out spin–orbit coupling.", "The remaining notes are on the crystal's structure and ground state.", "r²SCAN puts Cu's and Ag's filled d levels too high, so such a compound's gap is typically 0.6 to 1.1 eV too narrow, and can close."], "structure": {"cell": {"a": 10.062, "b": 10.316, "c": 7.076}, "sites": [["Ag", "8c", 0.0923, 0.1215, 0], ["Sn", "4a", 0, 0, 0.4885], ["Ge", "4b", 0.25, 0.3051, 0.4172], ["S", "4b", 0.25, 0.1204, 0.5774], ["S", "4b", 0.25, 0.4626, 0.6288], ["S", "8c", 0.0644, 0.312, 0.2408]], "relaxed_in": "r²SCAN", "starting_structure": "a calculated one from the Open Quantum Materials Database"}, "values": {"mean_charges_e": {"Ag": 0.41, "Sn": 1.12, "Ge": 1.41, "S": -0.84}, "charges_of_unlike_sites_e": {"S1": -0.89, "S2": -0.76, "S3": -0.85}, "mean_basin_volumes_Å3": {"Ag": 21.2, "Sn": 24.7, "Ge": 12.6, "S": 26.0}}, "ground_state": {"method": "r²SCAN", "program": "our DFT code", "energy_above_hull_meV_per_atom": 15, "magnetic_order": "none"}, "run_times": {"this_property": ["Our DFT code, r²SCAN single point with Bader charges (16 atoms, 108 k-points): 38 s on 4 vCPUs (AMD EPYC)."]}}